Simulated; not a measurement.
{"formula": "AcIClF", "space_group": "R3m", "property": "band gap", "method": {"name": "HSE06, without phonons or spin–orbit coupling, but for the values that name the coupling", "program": "dft"}, "notes": ["The change that spin–orbit coupling makes to the gap is from HSE06 made self-consistent with it.", "Coordinates of k are in the reciprocal axes of the conventional cell."], "values": {"band_gap_eV": 4.68, "gap_type": "indirect, but nearly direct", "valence_top_at": "Γ", "conduction_bottom_at": "zone-boundary point k = (0, 0, 1.5)", "least_direct_gap_eV": 4.7, "least_direct_gap_at": "zone-boundary point k = (0, 0, 1.5)", "band_gap_with_spin_orbit_eV": 4.32, "least_direct_gap_with_spin_orbit_eV": 4.34}, "structure": {"cell": {"a": 4.384, "c": 21.132}, "sites": [["Ac", "3a", 0, 0, 0], ["I", "3a", 0, 0, 0.2238], ["Cl", "3a", 0, 0, 0.4138], ["F", "3a", 0, 0, 0.6668]], "relaxed_in": "r²SCAN+rVV10", "starting_structure": "a calculated one from the Alexandria database"}, "ground_state": {"method": "r²SCAN+rVV10", "program": "dft", "energy_above_hull_meV_per_atom": 21, "band_gap_eV": 4.11, "band_gap_with_spin_orbit_eV": 3.78, "magnetic_order": "none"}, "notes_on_the_results": {"on_the_method": {"known_error": "In our tests on ten ionic halides to which it gave 4 to 6 eV, HSE06 was 1.1 to 2.6 eV narrower than the measured band gap."}}, "run_times": {"this_property": ["HSE06 single point with band energies (4 atoms, 49 k-points, bands at 3 k-points): 8 s on 16 vCPUs (AMD EPYC).", "HSE06 single point (4 atoms, 32 k-points): 4 s on 16 vCPUs (AMD EPYC).", "HSE06+SOC single point (4 atoms, 32 k-points): 75 s on 16 vCPUs (Intel Xeon).", "Together these used 23 vCPU-minutes."]}}